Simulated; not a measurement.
{"what": "the Si 2p and O 1s XPS lines at a defect", "defect": "a vacancy of O", "place": "4.6 Å into the amorphous SiO₂ from interface 2, orthorhombic Hf₀.₅Zr₀.₅O₂(100) over amorphous SiO₂", "stack": "orthorhombic Hf₀.₅Zr₀.₅O₂(100) on amorphous SiO₂", "series": ["XPS lines: the O vacancy in a stack of orthorhombic Hf₀.₅Zr₀.₅O₂(100) on amorphous SiO₂, by its depth at interface 2, orthorhombic Hf₀.₅Zr₀.₅O₂(100) over amorphous SiO₂"], "model": "The clean cell has 261 atoms and is 11.3 × 11.3 Å in the plane. It repeats 13 Å of orthorhombic Hf₀.₅Zr₀.₅O₂ and 13 Å of amorphous SiO₂, with no vacuum. The periodic stack has 13 Å of orthorhombic Hf₀.₅Zr₀.₅O₂(100), at its own lattice, and 13 Å of amorphous SiO₂, with two abrupt interfaces and no hydrogen. The crystal's longest axis is normal to the interfaces, so it is polarised along them, and not across them. The glass was melted and quenched between the crystal's faces, with springs to keep the crystal whole, on the learned potential NEP89, and then annealed on the learned potential PET-MAD, while a restraint kept the layers from polarising along the normal. This one was chosen from 8 that r²SCAN relaxed, by their energies, gaps, built-in fields and odd coordinations. It was made with Hf, of which Zr then replaced half, in an ordered pattern. r²SCAN aged it by keeping whichever of 252 local disturbances lowered it, and relaxed its atoms and its period. It is one model of many possible local structures.", "method": "XPS binding energies by ΔSCF in VASP 6.6.1, with plane waves to 420 eV and PAW potentials, in the screened hybrid HSE06, the meta-GGA r²SCAN and the GGA PBEsol, each self-consistent. A binding energy is the total energy with one core electron taken from one atom, less the ground state's, with the atoms held. The valence electrons relax about the hole. The hole is spherical and has no spin, and the other core electrons are frozen, so there are no multiplets, spin–orbit splittings, satellites or widths. The structures were relaxed beforehand in our DFT code's HSE06. The runs have the one k-point (¼, ¼, ¼). The electron leaves the cell, and the hole's periodic images are removed by this study's own solution of Komsa and Pasquarello's model, with the layers' calculated optical permittivities. That leaves a lone hole at its nearest interface, with the thick layer on each side going on for ever, and with any layer of under 8.5 Å between them as it is. No layer has free carriers. The defect has the lowest form that a search found near its site, from starts that were built by rule or proposed by learned potentials. It's named as it was built, and its bonds show what it became. Only a few of the added and near atoms have a hole. Most near ones were picked for a bond to an added atom or for the largest change of their potential in our DFT code, so they aren't typical. Each charge has the spin that a search for lower electronic states found in our DFT code, and keeps it with the hole. Of the charges that stayed at the defect, those given are up to three that HSE06 has lowest as the Fermi level crosses the gap of orthorhombic Hf₀.₅Zr₀.₅O₂, with the one at its top, and the neutral one of a bare O vacancy. None under −4 was tried, and those over +4 only for some impurities and added protons. The defect's own images are removed by that model too, with static permittivities, and its cell is lined up with the clean stack at the far atoms. The PAW files are Hf_sv_GW, O, Si_GW and Zr_sv. VASP's warning from BRMIX comes once, as a charged cell's run starts from neutral atoms' densities, and is harmless there. Where mixing didn't settle, a run went on by direct minimisation, and any error from FEXCP is that first try's.", "known_errors": "Against measurements, this study's HSE06 values (r²SCAN's at metals) were off on average by 0.32 eV (28.4%) in 55 shifts of atoms at interfaces or defects (with the right sign in 50 of the 51 of 0.3 eV or more), 0.33 eV (12.1%) in 16 shifts between layers (with the right sign in 16 of the 16 of 0.3 eV or more) and 0.42 eV (42% of a typical shift of 1 eV) in 38 lines counted from another element's or from a metal's Fermi level. Our marks are 25% with nine right signs in ten for each of the first two groups, and 0.5 eV for the third. By those, the first misses. Without GeO₂'s values, whose miss led us to change Ge's PAW file, the first group was 0.29 eV (26.6%) off, and the first misses. 49 more measured values have no calculated one. A measured peak's assignment to a bonding is itself often inferred, and some were measured on another shell, as Ga's and Ge's 3d. Of the shifts in the first two groups, Si's 36 were 0.20 eV (10.8%) off; O's 12 were 0.50 eV (32.1%) off. As a test of the frozen core, HSE06's shifts between gas molecules were set against all-electron ΔSCF in PySCF: Si 2p was, on average over 5 shifts, 0.26 eV (12%) too large; O 1s was, on average over 15 shifts, 0.02 eV (1%) off. In r²SCAN, a cell of twice the area moved six shifts in three clean stacks by up to 0.04 eV (4% of a shift of 1 eV), and a 4 × 4 mesh of k-points by up to 0.01. A shift between two layers includes this model's interface dipole. Its error can only be judged from the band offsets, which have the functional's own error too. Over this study's defects the size checks average 0.02, 0.03 and 0.07 eV at charges 0, ±1 and ±2 (about 9, 3 and 6% of the initial-state changes), though far-reaching forms have none. At ±3 and ±4, where few have one, the correction for the defect's images averages 0.4 eV (25%). No higher charge has one, so those are the least sure. ", "notes": ["With the defect in charge +2, Si173 lies 1.4 Å from its own site in the clean stack."], "conventions": "A shift is positive where the binding energy is higher, and counts from a layer's mean line in the clean stack: Si 2p from that of the amorphous SiO₂ and O 1s from that of the orthorhombic Hf₀.₅Zr₀.₅O₂. A mean line is that of the layer's regular inner atoms, with their mean initial state and the mean screening of up to three of them. A shift's initial-state part is that of the core's Kohn–Sham level in the ground state, and its final-state part is the rest, which comes from how the hole is screened. Each binding energy is calculated as a difference from the same line in a gas, and put on an absolute scale by the measured Si 2p at 107.3 eV in SiH₄ (as given in Ozaki, arXiv:1607.05544, 2016) and O 1s at 539.9 eV in H₂O (as given in Huang, J. Chem. Theory Comput., 20, 7990, 2024). A shift uses no measured value. The valence edge of orthorhombic Hf₀.₅Zr₀.₅O₂ is its bulk's, at the layer's middle in the clean stack, in each functional's own bands, and a crystal's includes spin–orbit coupling. Its distance from this cell's last filled level is our DFT code's, with r²SCAN's for PBEsol. A measurement from the Fermi level is higher by that level's height over the edge. An IAO charge is an atom's charge in our DFT code's intrinsic atomic orbitals, in HSE06, without the hole. Atoms keep their numbers in the clean stack. A depth counts from the plane that divides two layers, which an interface's own atoms can lie on either side of. Interface 1 is orthorhombic Hf₀.₅Zr₀.₅O₂(100) under amorphous SiO₂. Interface 2 is orthorhombic Hf₀.₅Zr₀.₅O₂(100) over amorphous SiO₂. Added atoms follow the last. A change is an atom's binding energy with the defect, less its own in the clean stack. Places in Å count from the defect's centre, with z across the layers. In the model of the images the defect is three Gaussian charges of either sign, at that centre and 4 Å above and below it, which add up to its own and are fitted to the far atoms' levels. A size check is what a cell of twice the area, relaxed again, would add to a line's initial-state part, going by the potential at that atom in our DFT code's HSE06. The values don't include it.", "mean_lines_of_the_clean_stack": [{"line": "O 1s", "layer": "orthorhombic Hf₀.₅Zr₀.₅O₂", "inner_atoms": 46, "of_which_a_hole_counts_in_the_mean": 3, "shift_eV": "the zero", "O 1s binding energy from the valence edge of orthorhombic Hf₀.₅Zr₀.₅O₂, eV": {"HSE06": 527.29, "r²SCAN": 527.99, "PBEsol": 528.4}, "standard_deviation_of_their_initial_state_shifts_in_PBEsol_eV": 0.2, "slope_of_the_layer's_initial_state_shifts_along_z_in_PBEsol_eV_per_nm": 0.14, "part of the line that is screening by the other layers, in the continuum model, eV": 0.05}, {"line": "Si 2p", "layer": "amorphous SiO₂", "inner_atoms": 22, "of_which_a_hole_counts_in_the_mean": 3, "shift_eV": "the zero", "Si 2p binding energy from the valence edge of orthorhombic Hf₀.₅Zr₀.₅O₂, eV": {"HSE06": 100.08, "r²SCAN": 100.8, "PBEsol": 100.9}, "standard_deviation_of_their_initial_state_shifts_in_PBEsol_eV": 0.19, "slope_of_the_layer's_initial_state_shifts_along_z_in_PBEsol_eV_per_nm": -0.28, "part of the line that is screening by the other layers, in the continuum model, eV": -0.11}, {"line": "O 1s", "layer": "amorphous SiO₂", "inner_atoms": 40, "of_which_a_hole_counts_in_the_mean": 3, "shift_eV": {"HSE06": 1.84, "r²SCAN": 1.93, "PBEsol": 1.84}, "O 1s binding energy from the valence edge of orthorhombic Hf₀.₅Zr₀.₅O₂, eV": {"HSE06": 529.13, "r²SCAN": 529.92, "PBEsol": 530.24}, "standard_deviation_of_their_initial_state_shifts_in_PBEsol_eV": 0.16, "slope_of_the_layer's_initial_state_shifts_along_z_in_PBEsol_eV_per_nm": -0.28, "part of the line that is screening by the other layers, in the continuum model, eV": -0.11}], "the_same_atoms_in_the_clean_stack": [{"atom": "Si173", "place": "5.9 Å into the amorphous SiO₂ from interface 2", "bonds_angstrom": {"O228": 1.585, "O221": 1.594, "O231": 1.61, "O148": 1.61}, "iao_charge": 1.87, "Si 2p shift, eV": {"HSE06": 0.02, "r²SCAN": 0.02, "PBEsol": 0.03}, "parts_of_PBEsol's_shift_eV": {"initial_state": -0.04, "final_state": 0.07}}, {"atom": "Si184", "place": "3.4 Å into the amorphous SiO₂ from interface 2", "bonds_angstrom": {"O221": 1.585, "O140": 1.604, "O133": 1.613, "O258": 1.621}, "iao_charge": 1.86, "Si 2p shift, eV": {"HSE06": 0.08, "r²SCAN": 0.06, "PBEsol": 0.07}, "parts_of_PBEsol's_shift_eV": {"initial_state": 0.11, "final_state": -0.04}}, {"atom": "O253", "place": "4.4 Å into the amorphous SiO₂ from interface 1", "bonds_angstrom": {"Si178": 1.63, "Si186": 1.637}, "bond_angles_degrees": [144], "iao_charge": -0.92, "O 1s shift, eV": {"HSE06": 1.72, "r²SCAN": 1.81, "PBEsol": 1.7}, "parts_of_PBEsol's_shift_eV": {"initial_state": 0.14, "final_state": 1.56}}], "with_the_defect": [{"charge": "+2", "net_spin_moment_mu_B": 0, "Fermi levels at which our DFT code's HSE06 has it lowest of the charges that stayed at the defect, in eV over the valence edge of orthorhombic Hf₀.₅Zr₀.₅O₂ where that layer comes nearest, in a gap of 5.57 eV": [0.0, 2.16], "place": "4.6 Å into the amorphous SiO₂ from interface 2", "new_bonds_angstrom": {"Si173–O253": 1.82, "Si184–O227": 1.68}, "broken_bonds_angstrom": {"Zr1–O227": 3.54, "Hf8–O227": 3.02}, "atoms_with_a_hole": [{"atom": "Si173", "which": "2.9 Å from the defect's centre", "place": "6.1 Å into the amorphous SiO₂ from interface 1", "bonds_angstrom": {"O228": 1.588, "O231": 1.595, "O148": 1.597, "O253": 1.82}, "iao_charge": 1.84, "Si 2p shift, eV": {"HSE06": 1.83, "r²SCAN": 1.77, "PBEsol": 1.71}, "parts_of_PBEsol's_shift_eV": {"initial_state": 1.77, "final_state": -0.06}, "change_eV": {"HSE06": 1.8, "r²SCAN": 1.75, "PBEsol": 1.68}, "parts_of_PBEsol's_change_eV": {"initial_state": 1.81, "final_state": -0.13}, "size_check_eV": -0.02}, {"atom": "Si184", "which": "2.3 Å from the defect's centre", "place": "2.9 Å into the amorphous SiO₂ from interface 2", "bonds_angstrom": {"O140": 1.601, "O133": 1.605, "O258": 1.672, "O227": 1.679}, "iao_charge": 1.84, "Si 2p shift, eV": {"HSE06": 0.84, "r²SCAN": 0.79, "PBEsol": 0.74}, "parts_of_PBEsol's_shift_eV": {"initial_state": 0.95, "final_state": -0.21}, "change_eV": {"HSE06": 0.76, "r²SCAN": 0.73, "PBEsol": 0.67}, "parts_of_PBEsol's_change_eV": {"initial_state": 0.84, "final_state": -0.17}, "size_check_eV": -0.09}, {"atom": "O253", "which": "4.7 Å from the defect's centre", "place": "4.7 Å into the amorphous SiO₂ from interface 1", "bonds_angstrom": {"Si178": 1.804, "Si173": 1.82, "Si186": 1.865}, "bond_angles_degrees": [114, 119, 126], "iao_charge": -0.84, "O 1s shift, eV": {"HSE06": 4.68, "r²SCAN": 4.72, "PBEsol": 4.5}, "parts_of_PBEsol's_shift_eV": {"initial_state": 3.41, "final_state": 1.09}, "change_eV": {"HSE06": 2.97, "r²SCAN": 2.91, "PBEsol": 2.8}, "parts_of_PBEsol's_change_eV": {"initial_state": 3.27, "final_state": -0.47}, "size_check_eV": 0.04}], "near_atoms_angstrom": {"Si184": [-0.93, 1.26, 1.7], "O258": [0.18, 0.18, 2.34], "O133": [-2.19, 0.44, 1.15], "O140": [-0.5, 2.4, 0.66], "O148": [0.56, -0.16, -2.51], "O228": [2.24, -1.46, -0.99], "Si173": [1.19, -1.59, -2.17], "O231": [0.13, -2.71, -1.75], "Si161": [-3.24, -0.62, 0.52], "O207": [-2.74, -2.15, 0.59], "Si182": [0.88, 1.23, -3.3], "O219": [-3.47, -0.42, -1.07], "O206": [-2.5, 1.72, -2.18], "O149": [1.88, 2.25, -2.53], "O227": [-0.97, 2.05, 3.19], "Si174": [-0.05, 0.84, 3.82], "Si157": [-1.32, 3.78, 0.33], "O253": [2.02, -2.23, -3.66]}, "PBEsol's initial-state changes of the near atoms' lines, with no hole, eV": {"Si184 2p": 0.84, "O258 1s": 0.37, "O133 1s": 0.91, "O140 1s": 0.76, "O148 1s": 1.45, "O228 1s": 1.35, "Si173 2p": 1.81, "O231 1s": 1.29, "Si161 2p": 0.74, "O207 1s": 0.64, "Si182 2p": 1.02, "O219 1s": 0.56, "O206 1s": 0.58, "O149 1s": 0.84, "O227 1s": 0.56, "Si174 2p": 0.73, "Si157 2p": 0.57}}, {"charge": "0", "net_spin_moment_mu_B": 0, "Fermi levels at which our DFT code's HSE06 has it lowest of the charges that stayed at the defect, in eV over the valence edge of orthorhombic Hf₀.₅Zr₀.₅O₂ where that layer comes nearest, in a gap of 5.57 eV": [2.18, 5.57], "place": "4.6 Å into the amorphous SiO₂ from interface 2", "new_bonds_angstrom": {"Si173–Si184": 2.46}, "atoms_with_a_hole": [{"atom": "Si173", "which": "1.2 Å from the defect's centre", "place": "5.5 Å into the amorphous SiO₂ from interface 2", "bonds_angstrom": {"O228": 1.613, "O148": 1.622, "O231": 1.639, "Si184": 2.459}, "iao_charge": 1.42, "Si 2p shift, eV": {"HSE06": -0.36, "r²SCAN": -0.41, "PBEsol": -0.32}, "parts_of_PBEsol's_shift_eV": {"initial_state": 0.13, "final_state": -0.45}, "change_eV": {"HSE06": -0.38, "r²SCAN": -0.43, "PBEsol": -0.35}, "parts_of_PBEsol's_change_eV": {"initial_state": 0.17, "final_state": -0.52}, "size_check_eV": -0.02}, {"atom": "Si184", "which": "1.3 Å from the defect's centre", "place": "3.6 Å into the amorphous SiO₂ from interface 2", "bonds_angstrom": {"O133": 1.624, "O140": 1.632, "O258": 1.646, "Si173": 2.459}, "iao_charge": 1.4, "Si 2p shift, eV": {"HSE06": -0.4, "r²SCAN": -0.46, "PBEsol": -0.36}, "parts_of_PBEsol's_shift_eV": {"initial_state": 0.16, "final_state": -0.52}, "change_eV": {"HSE06": -0.47, "r²SCAN": -0.52, "PBEsol": -0.43}, "parts_of_PBEsol's_change_eV": {"initial_state": 0.05, "final_state": -0.48}, "size_check_eV": 0.01}, {"atom": "O253", "which": "5.2 Å from the defect's centre", "place": "4.5 Å into the amorphous SiO₂ from interface 1", "bonds_angstrom": {"Si178": 1.622, "Si186": 1.629}, "bond_angles_degrees": [143], "iao_charge": -0.92, "O 1s shift, eV": {"HSE06": 1.68, "r²SCAN": 1.77, "PBEsol": 1.67}, "parts_of_PBEsol's_shift_eV": {"initial_state": 0.08, "final_state": 1.59}, "change_eV": {"HSE06": -0.04, "r²SCAN": -0.04, "PBEsol": -0.03}, "parts_of_PBEsol's_change_eV": {"initial_state": -0.06, "final_state": 0.03}, "size_check_eV": 0.01}], "near_atoms_angstrom": {"Si173": [0.41, -0.65, -0.93], "Si184": [-0.54, 0.63, 0.94], "O148": [0.18, 0.31, -2.21], "O228": [2.0, -0.92, -0.78], "O133": [-2.06, 0.09, 1.12], "O140": [-0.59, 2.25, 0.77], "O258": [0.21, 0.46, 2.4], "O231": [-0.29, -2.1, -1.25], "Si161": [-3.25, -0.73, 0.41], "O219": [-3.32, -0.36, -1.17], "Si182": [0.75, 1.41, -3.22], "O207": [-2.99, -2.3, 0.46], "O206": [-2.48, 1.91, -2.2], "Si157": [-1.33, 3.64, 0.39], "Si167": [3.52, -1.24, -1.19], "O149": [1.83, 2.39, -2.51], "Si174": [0.0, 0.98, 3.9], "O253": [2.37, -2.52, -3.85]}, "PBEsol's initial-state changes of the near atoms' lines, with no hole, eV": {"Si173 2p": 0.17, "Si184 2p": 0.05, "O148 1s": 0.1, "O228 1s": 0.29, "O133 1s": 0.02, "O140 1s": 0.07, "O258 1s": 0.08, "O231 1s": 0.14, "Si161 2p": -0.01, "O219 1s": 0.03, "Si182 2p": 0.06, "O207 1s": -0.01, "O206 1s": -0.04, "Si157 2p": 0.1, "Si167 2p": 0.19, "O149 1s": -0.02, "Si174 2p": 0.13}}], "agreement_of_the_functionals_on_the_changes": {"margin": 0.1, "all methods": {"on_each_atom's_sign": {"agree": 5, "disagree": 0, "too_close_to_tell": 1}, "on_each_pair's_order": {"agree": 14, "disagree": 0, "too_close_to_tell": 1}}, "r²SCAN against HSE06": {"on_each_atom's_sign": {"agree": 5, "disagree": 0, "too_close_to_tell": 1}, "on_each_pair's_order": {"agree": 14, "disagree": 0, "too_close_to_tell": 1}, "mean_difference": -0.04, "mean_absolute_difference_as_percent_of_the_mean_size": 3.7, "mean_absolute_difference_in_changes_between_atoms_as_percent_of_their_mean_size": 1.5}, "PBEsol against HSE06": {"on_each_atom's_sign": {"agree": 5, "disagree": 0, "too_close_to_tell": 1}, "on_each_pair's_order": {"agree": 14, "disagree": 0, "too_close_to_tell": 1}, "mean_difference": -0.05, "mean_absolute_difference_as_percent_of_the_mean_size": 7.2, "mean_absolute_difference_in_changes_between_atoms_as_percent_of_their_mean_size": 6.5}}, "median minutes for one hole on 32 CPUs, with each functional starting from the last one's orbitals": {"PBEsol": 6.7, "r²SCAN": 7.0, "HSE06": 40.4}, "run_times": ["single points of the ground state in VASP, in PBEsol, then r²SCAN, then HSE06, 3 runs (260 to 261 atoms): 4,914 to 6,824 s each on 32 vCPUs (AMD EPYC).", "single points with a core hole in VASP, in PBEsol, then r²SCAN, then HSE06, 17 runs (260 to 261 atoms): 2,404 to 4,742 s each on 32 vCPUs (AMD EPYC, Intel Xeon)."]}